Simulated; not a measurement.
{"formula": "SmPdCd", "space_group": "P-62m", "property": "Bader charges", "method": {"name": "r²SCAN, with Bader's analysis of the density", "program": "our DFT code", "known_error": "In our tests on ten compounds of lanthanides with 4f in the core, our DFT code's charge on the lanthanide was 0.03 to 0.08 e higher than VASP's, and no other element's differed by more."}, "notes": ["Sites are numbered by element in the order of the structure's list, and are given only where an element's atoms differ by 0.05 e or more.", "A Bader charge is not an oxidation state: in a salt it's usually smaller, and in an alloy it also counts how the atoms share the space.", "Our own script averages the atoms' charges, and gives any maximum of the density on a bond between two like atoms of a non-metal or metalloid to those atoms.", "Electrons between the atoms, as in an electride, count as an atom's unless the density has a maximum there.", "The remaining notes are on the crystal's structure and ground state.", "Sm is calculated as trivalent, with its 4f electrons held in the core, so their moment and levels are left out. Its PAW file is pslibrary's, regenerated with an added f projector that was set by agreement with VASP."], "structure": {"cell": {"a": 7.648, "c": 3.953}, "sites": [["Sm", "3f", 0.406, 0, 0], ["Pd", "1a", 0, 0, 0], ["Pd", "2d", "1/3", "2/3", 0.5], ["Cd", "3g", 0.7461, 0, 0.5]], "relaxed_in": "r²SCAN", "starting_structure": "a calculated one from the Materials Project"}, "values": {"mean_charges_e": {"Sm": 1.5, "Pd": -1.24, "Cd": -0.26}, "charges_of_unlike_sites_e": {"Pd1": -0.97, "Pd2": -1.37}, "mean_basin_volumes_Å3": {"Sm": 19.6, "Pd": 24.6, "Cd": 22.6}}, "ground_state": {"method": "r²SCAN", "program": "our DFT code", "energy_above_hull_meV_per_atom": 0, "magnetic_order_without_4f_moments": "none"}, "run_times": {"this_property": ["Our DFT code, r²SCAN single point with Bader charges (9 atoms, 637 k-points): 54 s on 4 vCPUs (AMD EPYC)."]}}